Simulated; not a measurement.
{"formula": "BaRh4S8", "space_group": "C2/m", "property": "band gap under pressure", "method": {"name": "r²SCAN, from cells of slightly less and more volume with the shape and atoms relaxed, at 0 K", "program": "dft", "known_error": "In our tests of r²SCAN on nine mostly stiff crystals without moments, the gap's dE/d ln V was on average 1.0 eV from the measured one and its dE/dP 7 meV per GPa, though a soft crystal's error per GPa can be many times that."}, "caution": "Some of these results are doubtful; see the notes after them.", "structure": {"cell": {"a": 15.266, "b": 3.617, "c": 10.993, "beta": 128.45}, "sites": [["Ba", "2a", 0, 0, 0], ["Rh", "4i", 0.1315, 0, 0.4636], ["Rh", "4i", 0.3361, 0, 0.1803], ["S", "4i", 0.0475, 0, 0.7627], ["S", "4i", 0.2963, 0, 0.9303], ["S", "4i", 0.3343, 0, 0.6518], ["S", "4i", 0.3998, 0, 0.4323]], "relaxed_in": "r²SCAN", "starting_structure": "a guess, made by putting other elements into another crystal's structure, and relaxing or resizing it with learned potentials"}, "values": {"gap_slope_with_pressure_meV_per_GPa": 11.0, "gap_slope_with_log_volume_eV": -1.18, "least_direct_gap_slope_with_log_volume_eV": -0.72, "hydrostatic_bulk_modulus_GPa": 107}, "ground_state": {"method": "r²SCAN", "program": "dft", "energy_above_hull_meV_per_atom": 0, "band_gap_eV": 1.0, "magnetic_order": "none"}, "notes_on_the_results": {"notes": ["With 2% less and more volume (steps of 0.02 in ln V), and the shape and atoms relaxed, the pressure changes by +2.24 and −2.05 GPa, which is a bulk modulus of 107 GPa. Each 1% of volume changes a by 0.37%, b by 0.28% and c by 0.38%, and the angles too.", "The r²SCAN gap changes by +22 meV when squeezed and by −25 meV when stretched, so dE/d ln V is −1.18 eV and dE/dP is 11.0 meV per GPa.", "The least direct gap changes by +13 meV when squeezed and by −16 meV when stretched, so its dE/d ln V is −0.72 eV and its dE/dP is 6.7 meV per GPa.", "A slope of under 1 eV in the volume is within the method's error, so even its sign is unsure.", "The remaining notes are on the crystal's structure and ground state.", "At its size, the gap in r²SCAN is typically 20 to 40% too narrow, by our tests, and can be under half the real one."]}, "run_times": {"this_property": ["r²SCAN relaxation in a fixed cell, 7 runs (13 atoms, 180 k-points): from 12 s (6 steps) to 21 s (3 steps) on 16 vCPUs, summing to 1.7 min.", "r²SCAN single point with band energies (13 atoms, 48 k-points, bands at 41 k-points): 13 s on 4 vCPUs (Intel Xeon).", "r²SCAN single point with band energies, 2 runs (13 atoms, 48 k-points, bands at 62 k-points): 5 to 9 s each on 16 vCPUs.", "Together these used 32 vCPU-minutes."]}}